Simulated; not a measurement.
{"formula": "Ba4Te3", "space_group": "R-3m", "property": "electric field gradients and quadrupole couplings", "method": {"name": "r²SCAN+rVV10", "program": "dft", "known_error": "In our tests on 74 crystals, 83 quadrupole couplings of various elements lay typically 10% from the measured ones, and within 25% four times in five, though small ones can be far off."}, "notes": ["The gradients are for atoms at rest. Vzz is the tensor's principal value of largest size. A coupling is the size of eQVzz/h, for the isotope's tabulated quadrupole moment Q (Stone, IAEA, INDC(NDS)-0833, 2021). A site's number counts its element's sites in the structure's order.", "Spin–orbit coupling is left out, which can move the gradients at and beside Te. In our tests it moved some heavy elements' by next to nothing, and Bi's in Bi₂Se₃ by over half."], "caution": "Some of these results are doubtful; see the notes after them.", "values": {"sites": {"Ba1": {"Vzz_1e21_V_per_m2": -4.13, "asymmetry": 0.0, "Vzz_axis": "along c", "isotope": "137Ba", "quadrupole_coupling_size_MHz": 23.6, "highest_NQR_line_MHz": 11.8}, "Ba2": {"Vzz_1e21_V_per_m2": -0.57, "asymmetry": 0.0, "Vzz_axis": "along c", "isotope": "137Ba", "quadrupole_coupling_size_MHz": 3.24, "highest_NQR_line_MHz": 1.62}, "Te1": {"Vzz_1e21_V_per_m2": 1.35, "asymmetry": 0.0}, "Te2": {"Vzz_1e21_V_per_m2": 1.34, "asymmetry": 0.0}}}, "structure": {"cell": {"a": 4.901, "c": 48.668}, "sites": [["Ba", "6c", 0, 0, 0.1253], ["Ba", "6c", 0, 0, 0.3748], ["Te", "3a", 0, 0, 0], ["Te", "6c", 0, 0, 0.2489]], "relaxed_in": "r²SCAN+rVV10", "starting_structure": "a calculated one from the Alexandria database"}, "ground_state": {"method": "r²SCAN+rVV10", "program": "dft", "energy_above_hull_meV_per_atom": 53, "magnetic_order": "none"}, "notes_on_the_results": {"notes": ["At Te1 and Te2, a coarser mesh of k-points may change the gradient by up to a quarter, or by 0.04 × 10²¹ V/m² where it is small.", "The remaining notes are on the crystal's structure and ground state.", "Another structure of this formula, one from Alexandria in space group R-3m, which starts out like the crystal and relaxes to a lower minimum, lies 6 meV per atom below the crystal."]}, "run_times": {"this_property": ["r²SCAN+rVV10 single point with electric field gradients, 2 runs (7 atoms): 12 s (675 k-points) and 21 s (1,352 k-points) on 16 vCPUs."]}}